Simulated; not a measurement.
{"formula": "Sr9Cu2Zn4O14", "space_group": "C2/m", "property": "point defect", "of": {"defect": "Al on Zn's site", "site": ["Zn", "4i", 0.3899, 0, 0.7972]}, "method": {"name": "DD-RSH-CAM supercell at one k-point, with the atoms held where r²SCAN left them after a search in PBEsol, and corrected for its size", "program": "VASP 6.6.1, with our DFT code for the band gap and the permittivities, and pydefect 0.10.1 for the correction", "known_error": "Seventeen donors' levels were 0.19 eV from measured ones on average, but the six deeper than 0.1 eV were 0.4 off and the worst 1.7."}, "notes": ["Charges from +1 to −1 were calculated, in a supercell of 87 atoms whose images lie 10.8 Å apart. There, at one mean-value k-point, away from Γ, VASP relaxed twelve defect structures with PBEsol, and then, with r²SCAN, the best at each charge that the defect held. A relaxation stops, often at its first step in the second functional, once it is predicted to gain under 4 meV more in the first or 8 meV in the second, and that gain is counted. One that runs out of steps may have up to 50 meV left. The size correction (after Kumagai and Oba) uses a static permittivity of 12.0 to 13.2 by axis. Of two sites it is on the one that is lowest at a charge of +1, by 0.09 eV in PBEsol. Its other charges were started only there, and on another site its levels may differ.", "Only the nearest neighbours are listed, so longer bonds may be left out.", "The remaining notes are on the crystal's structure and ground state.", "r²SCAN binds monovalent Cu in oxides too weakly against divalent Cu and the metal, by about 0.1 eV for each Cu atom in our test against measurement. So it makes Cu₂O unstable against CuO and Cu, though the real one is stable.", "r²SCAN puts Cu's and Ag's filled d levels too high, so such a compound's gap is typically 0.8 to 1.5 eV too narrow, and can close."], "values": {"host_band_gap_eV": 4.79, "stable_charges": [1, -1], "transition_levels": [{"charges": "+1/-1", "above_valence_band_eV": 4.23, "below_conduction_band_eV": 0.57}]}, "structure": {"cell": {"a": 22.109, "b": 3.614, "c": 11.298, "beta": 98.62}, "sites": [["Sr", "2a", 0, 0, 0], ["Sr", "4i", 0.0096, 0, 0.3087], ["Sr", "4i", 0.1866, 0, 0.3977], ["Sr", "4i", 0.1862, 0, 0.7251], ["Sr", "4i", 0.1934, 0, 0.0703], ["Cu", "4i", 0.3933, 0, 0.1238], ["Zn", "4i", 0.3899, 0, 0.7972], ["Zn", "4i", 0.3975, 0, 0.4616], ["O", "4i", 0.0811, 0, 0.5906], ["O", "4i", 0.0936, 0, 0.1437], ["O", "4i", 0.2974, 0, 0.7689], ["O", "4i", 0.3033, 0, 0.4297], ["O", "4i", 0.3095, 0, 0.0986], ["O", "4i", 0.4114, 0, 0.6355], ["O", "4i", 0.4748, 0, 0.1497]], "relaxed_in": "r²SCAN", "starting_structure": "a measured one from the Crystallography Open Database"}, "ground_state": {"method": "r²SCAN", "program": "our DFT code", "energy_above_hull_meV_per_atom": 2, "magnetic_order": "none"}, "notes_on_the_results": {"notes": ["VASP then ran DD-RSH-CAM on two of the defect's structures and on the perfect cell, with the atoms held. Those are the states that were stable in r²SCAN or might become so, and the hybrid hasn't tested any other charge. The valence-band top is the perfect cell's highest level, moved by r²SCAN's step from its k-point to the true top, and the gap of 4.8 eV is DD-RSH-CAM's by our DFT code. DD-RSH-CAM's share of exact exchange falls from 100% at short range to 26% at long range, which is the inverse of the crystal's electronic permittivity, and is half way between at 0.4 Å. In our tests DD-RSH-CAM gives Cu₂O its measured gap, but makes those of CuCl, CuBr and CuI 0.5 to 0.8 eV too wide.", "As the Fermi level rises through the gap, the defect's charge goes from +1 to −1. (+1/−1) lies 4.23 eV above the valence-band top and 0.57 eV below the conduction-band bottom. It takes more than one electron at once (negative U), and there the charge 0 lies 0.52 eV higher by a hydrogen-like estimate.", "Counting from the valence-band top, the study from r²SCAN's energies, in HSE06's gap of 3.6 eV, has (+1/−1) at 3.32 eV. That puts (+1/−1) 0.31 eV below HSE06's conduction-band bottom.", "At a charge of +1, it has 4 O at 1.76 to 1.80 Å, where Zn had 4 O at 1.94 to 2.02 Å. At a charge of −1, it has 4 O at 1.75 to 1.79 Å, where Zn had 4 O at 1.94 to 2.02 Å, and 2 Zn atoms have moved 1.0 Å off their sites.", "At a charge of −1 the extra electrons spread widely from each of the search's usual starting structures that settled in PBEsol, whose conduction band lies too low. So four distorted starting structures were relaxed again at a k-point where that band lies 0.54 eV higher. The lowest structure that kept those electrons localised was relaxed in r²SCAN at the usual k-point, and kept them there too."]}, "run_times": {"this_property": ["Our DFT code, r²SCAN DFPT permittivity and Born charges with their ground state (29 atoms, 40 k-points, further k-points of its own for the field's response): 59 s on 16 vCPUs (AMD EPYC).", "Our DFT code, RPA@r²SCAN dielectric matrix at one q-point with its ground state (29 atoms, 3 k-points, 1,862 empty bands, 150 eV screening cutoff): 78 s on 16 vCPUs (AMD EPYC).", "Our DFT code, DD-RSH-CAM single point (29 atoms, 40 k-points): 3.6 min on 32 vCPUs (AMD EPYC).", "Our DFT code, DD-RSH-CAM's screened stand-in single point with band energies (29 atoms, 40 k-points, bands at 2 k-points): 6.6 min on 32 vCPUs (Intel Xeon).", "Our DFT code, r²SCAN single point (29 atoms, 40 k-points): 28 s on 4 vCPUs (AMD EPYC).", "Our DFT code, HSE06 single point with band energies (29 atoms, 40 k-points, bands at 2 k-points): 4.3 min on 32 vCPUs (AMD EPYC).", "Our DFT code, r²SCAN single point with band energies (29 atoms, 60 k-points, bands at 4 k-points): 11 s on 16 vCPUs (AMD EPYC).", "Our DFT code, r²SCAN DFPT Γ-point phonons, permittivity and Born charges with their ground state (29 atoms, 40 k-points, further k-points of its own for the field's response): 3.1 min on 16 vCPUs (AMD EPYC).", "pydefect, finite-size charge corrections, 14 runs: 2 to 3 s each on 4 vCPUs, summing to 33 s.", "Its runs, timed or not, include those on the perfect crystal, and the semilocal search for the defect's structures."]}}